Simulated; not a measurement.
{"series": "Al(CH3)2Cl2* + Cu* → Al(CH3)Cl2* + Cu(CH3)*, on the clean faces of conductors", "what_changes": "the face", "about": "These values are gathered from the members' own records, and the series may have further members that aren't given here. A pair of members is compared in the methods that have both. The methods disagree on it if two put it in opposite orders, each by more than any stated margin, and it's otherwise too close to tell if one is within that margin. Signs are counted likewise. A percentage is null where the mean size is within the margin. Agreement between methods doesn't show that they're right.", "quantities": [{"quantity": "the reaction's energy, in eV", "methods_and_checks": ["Plane-wave PAW DFT. rev-vdW-DF2 made the structures and vibrations, from starts that learned potentials proposed, and r²SCAN+rVV10, optB88-vdW and RPBE are single points on those structures. optB88-vdW is close kin to rev-vdW-DF2, so their agreement shows little, and RPBE has no dispersion, so it binds large fragments too weakly. A star marks what is adsorbed. Each fragment is alone in its cell on a clean face, where a film that grows is crowded and rough. Energies are electronic, with no zero-point energy unless they say so. Against 9 binding energies of H, O and small molecules on Ru, Rh and Ir, derived from measurements, the mean absolute error was 0.33 eV (29% of the mean size) in rev-vdW-DF2, 0.49 (43%) in r²SCAN+rVV10, 0.33 (29%) in optB88-vdW and 0.29 (25%) in RPBE. In rev-vdW-DF2, all of them were too strong. RPBE's error is mostly that of NH₃ and two alkanes, which it binds too weakly or not at all. In rev-vdW-DF2, 7 differences between them of over 0.2 eV (0.61 on average) were 25% off, and 100% had the right sign. So rev-vdW-DF2 missed our pass mark (0.2 eV and 25%, with differences under 50% off and 85% right in sign). Trends between faces are barely tested. No measured case had a halogen, a precursor or a large ligand, or was on Mo or a compound. In all 26 whole reactions that were checked against tabulated enthalpies (of metal halides, carbonyls and RuO₄), all four methods put the way from the gaseous precursor to the film too far uphill, by a mean 1.6 to 1.9 eV a molecule (47% to 57% of the mean size). Their spread doesn't show this error, and how it's shared among the steps is unknown."], "members": [{"member": "η₂-CuAl(001)", "rev-vdW-DF2": -0.63, "r²SCAN+rVV10": -0.9, "optB88-vdW": -0.5, "RPBE": -0.54}, {"member": "θ-CuAl₂(001)", "note": "Cu* moves distant atoms of the slab by up to 0.63 Å, so its energy may include a change of the face itself.", "rev-vdW-DF2": -0.03, "r²SCAN+rVV10": 0.18, "optB88-vdW": 0.01, "RPBE": -0.34}, {"member": "θ-CuAl₂(101)", "rev-vdW-DF2": -0.12, "r²SCAN+rVV10": -0.32, "optB88-vdW": -0.02, "RPBE": 0.1}], "agreement": {"margin": 0.05, "all methods but RPBE": {"on_each_member's_sign": {"agree": 1, "disagree": 0, "too_close_to_tell": 2}, "on_each_pair's_order": {"agree": 2, "disagree": 0, "too_close_to_tell": 1}}, "all methods": {"on_each_member's_sign": {"agree": 1, "disagree": 2}, "on_each_pair's_order": {"agree": 2, "disagree": 1}}, "r²SCAN+rVV10 against rev-vdW-DF2": {"on_each_member's_sign": {"agree": 2, "disagree": 0, "too_close_to_tell": 1}, "on_each_pair's_order": {"agree": 3, "disagree": 0}, "mean_difference": -0.0867, "mean_absolute_difference_as_percent_of_the_mean_size": 87.2, "mean_absolute_difference_in_changes_between_members_as_percent_of_their_mean_size": 80.0}, "optB88-vdW against rev-vdW-DF2": {"on_each_member's_sign": {"agree": 1, "disagree": 0, "too_close_to_tell": 2}, "on_each_pair's_order": {"agree": 2, "disagree": 0, "too_close_to_tell": 1}, "mean_difference": 0.09, "mean_absolute_difference_as_percent_of_the_mean_size": 34.6, "mean_absolute_difference_in_changes_between_members_as_percent_of_their_mean_size": 15.0}, "RPBE against rev-vdW-DF2": {"on_each_member's_sign": {"agree": 1, "disagree": 1, "too_close_to_tell": 1}, "on_each_pair's_order": {"agree": 2, "disagree": 1}, "mean_difference": 0.0, "mean_absolute_difference_as_percent_of_the_mean_size": 79.5, "mean_absolute_difference_in_changes_between_members_as_percent_of_their_mean_size": 88.3}}}, {"quantity": "the barrier, as the rise from the reactants to the highest of them, the top and the products, in eV", "methods_and_checks": ["Plane-wave PAW DFT. rev-vdW-DF2 made the structures and vibrations, from starts that learned potentials proposed, and r²SCAN+rVV10, optB88-vdW and RPBE are single points on those structures. optB88-vdW is close kin to rev-vdW-DF2, so their agreement shows little, and RPBE has no dispersion, so it binds large fragments too weakly. A star marks what is adsorbed. Each fragment is alone in its cell on a clean face, where a film that grows is crowded and rough. Energies are electronic, with no zero-point energy unless they say so. Against 15 barriers of small molecules on Ru, Rh, Ir and NiAl, derived from measurements (three are those of functionals that match molecular beams, one of them RPBE), the mean absolute error was 0.41 eV (46% of the mean size) in rev-vdW-DF2, 0.50 (55%) in r²SCAN+rVV10, 0.35 (39%) in optB88-vdW and 0.16 (18%) in RPBE. On average rev-vdW-DF2 put the 7 from the gas 0.56 eV (77%) too low, the 5 splittings on the surface 0.29 eV (31%) too low and the 3 recombinations 0.28 eV (22%) too high. In rev-vdW-DF2, 29 differences between them of over 0.2 eV (0.87 on average) were 58% off, and 86% had the right sign. So rev-vdW-DF2 missed our pass mark (0.2 eV and 25%, with differences under 50% off and 85% right in sign). RPBE met it. Trends between faces are barely tested. No measured case had a halogen, a precursor or a large ligand, or was on Mo or a silicide. In all 26 whole reactions that were checked against tabulated enthalpies (of metal halides, carbonyls and RuO₄), all four methods put the way from the gaseous precursor to the film too far uphill, by a mean 1.6 to 1.9 eV a molecule (47% to 57% of the mean size). Their spread doesn't show this error, and how it's shared among the steps is unknown."], "members": [{"member": "η₂-CuAl(001)", "rev-vdW-DF2": 0.72, "r²SCAN+rVV10": 0.52, "optB88-vdW": 0.84, "RPBE": 0.73}, {"member": "θ-CuAl₂(001)", "note": "Cu* moves distant atoms of the slab by up to 0.63 Å, so its energy may include a change of the face itself. The top moves distant atoms of the slab by up to 0.47 Å, so its energy may include a change of the face itself.", "rev-vdW-DF2": 1.0, "r²SCAN+rVV10": 1.26, "optB88-vdW": 1.02, "RPBE": 0.84}, {"member": "θ-CuAl₂(101)", "r²SCAN+rVV10": 1.3, "RPBE": 0.99}]}]}